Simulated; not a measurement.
{"formula": "La3Co7Al2", "space_group": "R-3m", "property": "orbital make-up of the electronic states", "method": {"name": "r²SCAN, with Löwdin's projections of the states", "program": "our DFT code", "known_error": "In our tests on 61 crystals, our DFT code and VASP agreed within 0.05 eV on a centre and 1 point on a share nine times in ten, but another choice of orbitals often changes a share by 10 to 60% of itself, and typically moves a centre by 0.1 eV, or by 0.3 for an early metal's d and 0.7 for a metal's p."}, "notes": ["Our DFT code projects the states on free atoms' orbitals, made orthogonal by Löwdin's method, and our own script averages over energy, so counts and shares are approximate.", "A shell's centre is the mean energy of the middle 80% of its filled states, over all its element's atoms, and its marks are the means around their 10% and 90% points. Its count includes its share of the bonds, so a formally empty shell has one too.", "Energies are from the Fermi level, and states are counted down to −12 eV, or −17 for La 5d and Al 3p. A shell may have gaps between its marks, so its centre is a mean and needn't be a level. Weight in a distant band can pull a mark far out, and the centre too.", "Densities of states are of both spins, and are converged to about 5%, except beside narrow peaks and in dips. Those at the Fermi level are averaged over about 0.1 eV, so beside a steep edge they take in its tail.", "The rest of the states lies in shells that aren't named, such as most elements' outer s, or in no orbital, as between the atoms. Most metals' empty p shells aren't projected on, so their neighbours' counts and shares take in part of that weight.", "The d shell of La is wide enough to take in part of the neighbours' states, so its weight in the filled states and at the Fermi level can be too high.", "The f shell of La is empty in the free atom, so its count is mixed in from other states, and its weight in the filled states and at the Fermi level depends much on the projection.", "The remaining notes are on the crystal's structure and ground state.", "r²SCAN puts the magnetic metals Cr, Fe and Co too low in energy beside many of their compounds, so one that has been made can seem unstable, most of all where that element is among its competing phases.", "r²SCAN can give a metal moments that are too large, or that the real one lacks, and can choose the wrong order."], "structure": {"cell": {"a": 5.335, "c": 23.835}, "sites": [["La", "3a", 0, 0, 0], ["La", "6c", 0, 0, 0.1398], ["Co", "3b", 0, 0, 0.5], ["Co", "18h", 0.174, 0.826, 0.2513], ["Al", "6c", 0, 0, 0.3291]], "relaxed_in": "r²SCAN", "starting_structure": "a guess, made by putting other elements into a known structure and scaling its cell"}, "values": {"filled_shells": {"La 5d": {"electrons_per_atom": 2.6, "centre_eV": -2.42, "lower_mark_eV": -5.3, "upper_mark_eV": -0.6}, "La 4f": {"electrons_per_atom": 0.2, "centre_eV": -1.63, "lower_mark_eV": -3.5, "upper_mark_eV": -0.3}, "Co 3d": {"electrons_per_atom": 7.8, "centre_eV": -2.11, "lower_mark_eV": -3.6, "upper_mark_eV": -0.7}, "Al 3p": {"electrons_per_atom": 2.3, "centre_eV": -3.25, "lower_mark_eV": -7.3, "upper_mark_eV": -0.8}}, "states_at_the_fermi_level_per_eV_per_atom": 0.54, "mean_states_per_eV_per_atom_in_ranges_from_the_fermi_level": {"−1.5 to 0 eV": 1.13, "−0.3 to 0 eV": 0.6, "0 to 0.3 eV": 0.65, "0 to 1.5 eV": 0.87}, "shares_at_the_fermi_level_percent": {"Co 3d": 58, "La 5d": 17, "Al 3p": 8, "La 4f": 3, "the rest": 14}, "states_at_the_fermi_level_per_eV_per_atom_of_its_element": {"La 5d": 0.37, "La 4f": 0.06, "Co 3d": 0.54, "Al 3p": 0.25}}, "ground_state": {"method": "r²SCAN", "program": "our DFT code", "energy_above_hull_meV_per_atom": 137, "magnetic_order": "antiferromagnetic"}, "notes_on_the_results": {"notes": ["Within 1.5 eV of the Fermi level the density of states, per eV and atom and averaged over about 0.1 eV, is highest (1.79) at the lower end of that range. Within 1.5 eV of the Fermi level it is lowest (0.51) at −0.05 eV."]}, "run_times": {"this_property": ["Our DFT code, r²SCAN single point with density of states (24 atoms, 8×8×8 k-mesh, 14×14×14 k-mesh for the density of states, spin-polarised): 3.5 min on 16 vCPUs (AMD EPYC)."]}}